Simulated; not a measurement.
{"formula": "CeOI2", "space_group": "R3m", "property": "electric field gradients and quadrupole couplings", "method": {"name": "r²SCAN+rVV10", "program": "dft", "known_error": "In our tests on 74 crystals, 83 quadrupole couplings of various elements lay typically 10% from the measured ones, and within 25% four times in five, though small ones can be far off."}, "notes": ["The gradients are for atoms at rest. Vzz is the tensor's principal value of largest size. A coupling is the size of eQVzz/h, for the isotope's tabulated quadrupole moment Q (Stone, IAEA, INDC(NDS)-0833, 2021). A site's number counts its element's sites in the structure's order.", "Spin–orbit coupling is left out, which can move the gradients at and beside Ce and I. In our tests it moved some heavy elements' by next to nothing, and Bi's in Bi₂Se₃ by over half.", "The remaining notes are on the crystal's structure and ground state.", "With spin–orbit coupling a gap in r²SCAN+rVV10 is usually too narrow, so it needn't be nearer the real one than the gap without."], "caution": "The crystal's structure or ground state is in some doubt; see the notes after the results.", "values": {"sites": {"Ce": {"Vzz_1e21_V_per_m2": null}, "O": {"Vzz_1e21_V_per_m2": -2.06, "asymmetry": 0.0, "isotope": "17O", "quadrupole_coupling_size_MHz": 1.28, "highest_NQR_line_MHz": 0.383}, "I1": {"Vzz_1e21_V_per_m2": 12.0, "asymmetry": 0.0, "Vzz_axis": "along c", "isotope": "127I", "quadrupole_coupling_size_MHz": 199, "highest_NQR_line_MHz": 59.8}, "I2": {"Vzz_1e21_V_per_m2": 11.7, "asymmetry": 0.0, "Vzz_axis": "along c", "isotope": "127I", "quadrupole_coupling_size_MHz": 195, "highest_NQR_line_MHz": 58.5}}}, "structure": {"cell": {"a": 3.932, "c": 24.424}, "sites": [["Ce", "3a", 0, 0, 0], ["O", "3a", 0, 0, 0.3333], ["I", "3a", 0, 0, 0.57], ["I", "3a", 0, 0, 0.7633]], "relaxed_in": "r²SCAN+rVV10", "starting_structure": "a calculated one from the Alexandria database"}, "ground_state": {"method": "r²SCAN+rVV10", "program": "dft", "energy_above_hull_meV_per_atom": 30, "magnetic_order": "none"}, "notes_on_the_results": {"notes": ["In 10²¹ V/m², Vzz comes out as +22.8 (asymmetry 0.00) at Ce. That isn't given as a value, since the f shell may be partly filled, and this calculation can't be relied on for which of its orbitals are filled.", "By Löwdin's projections, I1's p orbital along the axis of Vzz holds 1.68 electrons, and the two across it 1.74 each on average; I2's p orbital along the axis of Vzz holds 1.68 electrons, and the two across it 1.74 each on average. These counts move charge from anions to cations, so they compare only between sites with like neighbours, and to about 0.03 electron. In our tests an imbalance of under 0.2 electron followed the gradient poorly.", "The remaining notes are on the crystal's structure and ground state.", "The crystal's relaxation began in space group Cm with 4 atoms in the primitive cell, and ended within 0.03 Å of the higher symmetry of space group R3m.", "In r²SCAN+rVV10, a gap as narrow as this crystal's is often half the real one, or less.", "Spin–orbit coupling takes the ground state's density of states at the Fermi level from 0.00 to 0.76 per eV per atom."]}, "run_times": {"this_property": ["r²SCAN+rVV10 single point with electric field gradients (4 atoms, 384 k-points): 55 s on 4 vCPUs (Intel Xeon).", "r²SCAN+rVV10 single point (4 atoms, 384 k-points): 65 s on 4 vCPUs (Intel Xeon).", "Together these used 8.0 vCPU-minutes."]}}